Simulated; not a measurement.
{"formula": "MgRu2Sn2", "space_group": "P4/mbm", "property": "Mössbauer parameters", "of": {"nucleus": "119Sn"}, "method": {"name": "r²SCAN", "program": "dft", "known_error": "In our tests its isomer shifts missed 27 measured ones by 0.12 mm/s on average, and its splittings were typically a quarter off, and too large for tin(II)."}, "notes": ["The parameters are for atoms at rest. Velocities are for the γ ray of 23.87 keV. The splitting has the sign of eQVzz, for the excited level's tabulated quadrupole moment Q of −132 mb (Stone, IAEA, INDC(NDS)-0833, 2021).", "The isomer shift is against CaSnO₃ or SnO₂, from the density at the nucleus by a straight line that is fitted to the measured shifts of 27 sites. How well it ranks similar crystals hasn't been tested.", "Spin–orbit coupling is left out, which can move the gradients at and beside Sn. In our tests it moved some heavy elements' by next to nothing, and Bi's in Bi₂Se₃ by over half."], "values": {"sites": {"Sn": {"isomer_shift_mm_per_s": 1.44, "quadrupole_splitting_mm_per_s": 0.9, "Vzz_1e21_V_per_m2": -10.8, "asymmetry": 0.24, "Vzz_axis": "at right angles to c"}}}, "structure": {"cell": {"a": 7.453, "c": 3.208}, "sites": [["Mg", "2a", 0, 0, 0], ["Ru", "4g", 0.1437, 0.6437, 0], ["Sn", "4h", 0.3463, 0.8463, 0.5]], "relaxed_in": "r²SCAN", "starting_structure": "a calculated one from the Alexandria database"}, "ground_state": {"method": "r²SCAN", "program": "dft", "energy_above_hull_meV_per_atom": 52, "magnetic_order": "none"}, "notes_on_the_results": {"notes": ["By Löwdin's projections, Sn's valence shell holds 1.31 s and 2.88 p electrons, of which the p orbital along the axis of Vzz holds 0.97 electrons, and the two across it 0.95 each on average. These counts move charge from anions to cations, so they compare only between sites with like neighbours, and to about 0.03 electron. In our tests an imbalance of under 0.2 electron followed the gradient poorly. In a few test crystals an s electron was worth about +3.6 mm/s of shift, and a p electron −0.4."]}, "run_times": {"this_property": ["r²SCAN single point with electric field gradients (10 atoms, 2,176 k-points): 21 s on 16 vCPUs (AMD EPYC).", "r²SCAN single point with electric field gradients (10 atoms, 1,078 k-points): 32 s on 4 vCPUs (AMD EPYC).", "r²SCAN single point (10 atoms, 500 k-points): 28 s on 4 vCPUs (AMD EPYC).", "Together these used 9.6 vCPU-minutes."]}}